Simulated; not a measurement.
{"material": "A free film of polar orthorhombic (Pca2₁) Hf0.5Zr0.5O2 with (011) faces, 12 layers of cations thick, at its crystal's own lattice, bare", "series": ["A free film of polar orthorhombic (Pca2₁) Hf0.5Zr0.5O2 with (011) faces, at its crystal's own lattice, bare. What changes is the thickness.", "A free film of a compound in the phase polar orthorhombic (Pca2₁) with (011) faces, 12 layers of cations thick, at its crystal's own lattice, bare. What changes is the compound.", "A free film of Hf0.5Zr0.5O2 with faces that come from the fluorite cube's {110}, 12 layers of cations thick, at its crystal's own lattice, bare. What changes is the phase and its face.", "A free film of polar orthorhombic (Pca2₁) Hf0.5Zr0.5O2 with (011) faces, 12 layers of cations thick, at its crystal's own lattice. What changes is what cancels the polarisation's bound charge."], "method": "Plane-wave PAW DFT in VASP 6.6.1, with static nuclei and a 600 eV cutoff, on a neutral periodic film of Hf12Zr12O48 with 14 Å of vacuum and a dipole correction. It was cut from the crystal's r²SCAN+rVV10 structure (indexed on a cell of 5.248, 5.039 and 5.061 Å at 90.0°, 90.2° and 90.0°), with a face of 5.248 × 7.142 Å at 89.9°. Hf and Zr fill alternate planes, which cross the film. Energies are on a 2×1 k-mesh that is shifted off Γ. Levels are on a 2×2 one with Γ, which can miss a band's edge, and so are HSE06's energies, as differences from r²SCAN+rVV10's. One-shot HSE06 is HSE06's energy and levels on r²SCAN+rVV10's orbitals, without self-consistency. There is no vibrational energy, substrate or electrode. The learned potential PET-MAD, with an electrostatic term of ours, relaxed 948 arrangements of a face on 2 cuts between the layers of cations, with the inside held, and then 64 whole films. It also relaxed 12 starts made from the forms that like films take at another thickness or strain, in a smaller cell or in a like compound, or from its own with Hf and Zr exchanged. This film comes from such a start. With steps from PET-MAD, r²SCAN+rVV10 relaxed 5 structures, and this is the lowest that keeps the phase. The others ended +0.04, -1.10, -2.16 and -2.16 eV from it. One that only DFT keeps may have little or no barrier against leaving its phase. No larger cell was searched, and no other phase unless this film or a like one fell into it. Every atom was free, with no symmetry. The other functionals' values are single points on that structure and on its crystal's. By our own marks, a film keeps its phase if at most a twentieth of its middle layers' bonds break, as few are new, and as vectors they lie within 0.35 Å of the crystal's on average. A bond that moves by over 1.2 Å counts as broken.", "known_errors": ["r²SCAN+rVV10's bare surface energies, as means over Wulff shapes, against 17 measured on oxides, nearly all by calorimetry on powders: 28% off on average (our mark is 25%), and 7 are too large in size; the changes between them are 79% off (mark 50%), and 37 of 49 go the right way. This missed our marks. The measurements disagree too: monoclinic ZrO2 has 3.45 J/m² by its heat of solution (Radha et al., 2009), and 1.93 by that of adsorbing water (Drazin and Castro, 2015).", "r²SCAN+rVV10's shifts of the outer atoms, against 18 from diffraction on TiO2, Al2O3, MgO and ZnO: 64% off on average (our mark is 40%), and 12 are too large in size; 16 of 18 have the right sign. This missed our marks.", "The crystals' ionisation energies in HSE06, one-shot or self-consistent, against 9 from photoemission on oxides and GaN: 7% off on average (our mark is 10%), and 3 are too large in size; the changes between them are 71% off (mark 50%), and 24 of 27 go the right way. This missed our marks.", "A search with twice the effort, from another seed, found a lower form, by over 0.02 J/m², in 0 of 40 bare films that keep their phase. The largest gain was 0.00 J/m², or 0% of their mean surface energy.", "The records give the forms so found, but a film with no such start may have missed as much.", "In PBEsol, Quantum ESPRESSO's energies for each area differ from VASP's by 1.1% on average, in 82 of our bare films.", "On average over the 306 of our bare Hf0.5Zr0.5O2 films that had both, one-shot HSE06 differs from self-consistent HSE06 by 0.2% in the energy for each area, +0.05 eV (+0.6%) in the ionisation energy and +0.13 eV (+2.4%) in the gap."], "doubts": ["Some of these results are doubtful; see the notes after them."], "thickness_at_the_crystal's_density_nm": 2.14, "r²SCAN+rVV10_phase": "Of the 81 bonds that its middle has as cut, it has broken 0, and it has made 0 new. As vectors they lie 0.15 Å from the crystal's. The coordination there is 6.5. So it keeps its phase. It is only metastable, as another film that was found lies 2.16 eV a cell (90 meV per cation) lower in r²SCAN+rVV10, at the same lattice. Of the 81 bonds that that one's middle has as cut, it has broken 9, and it has made 9 new. As vectors they lie 0.59 Å from the crystal's. The coordination there is 6.3. So it has left its phase, as it was cut. Of the compound's crystals that we calculated, each turned and strained to fit, the nearest to its middle is tetragonal (P4₂/nmc), with the atoms a root-mean-square 0.19 Å off, and the next is polar orthorhombic (Pca2₁), at 0.44 Å. That is no close fit.", "energies": {"about": "The film's energy over that of its crystal, for the area of its two faces, so it's their mean.", "excess_energy_J_per_m2": {"r²SCAN+rVV10": 2.273, "r²SCAN": 2.006, "PBEsol": 1.894, "LDA": 2.143, "one-shot HSE06": 1.852, "spread_as_percent_of_the_main_value": 19}, "the_compound's_usual_phase": "monoclinic (P2₁/c)", "the_film's_energy_over_that_phase's_crystal_meV_per_cation": {"r²SCAN+rVV10": 481.7, "r²SCAN": 445.8, "PBEsol": 424.5, "LDA": 461.0, "one-shot HSE06": 427.2}, "its_own_crystal's_part_of_that_meV_per_cation": {"r²SCAN+rVV10": 38.7, "r²SCAN": 54.6, "PBEsol": 55.2, "LDA": 43.3, "one-shot HSE06": 66.1}}, "r²SCAN+rVV10_stress": {"about": "The film's stress beyond its crystal's, as the mean of its two faces. It's positive where a face would shrink, and x is along the cell's first axis.", "excess_stress_N_per_m": {"xx": -2.6, "yy": 2.28, "xy": -1.78}}, "r²SCAN+rVV10_polarisation": {"the_crystal's_bound_charge_by_formal_charges": "0.91 e on each face of the cell (39 μC/cm²), positive on the bottom", "cations'_mean_shift_against_the_anions_along_x_y_and_the_normal_A": {"in_the_crystal": [0.016, 0.204, -0.203], "in_the_film's_middle": [0.019, 0.187, -0.069]}, "about_that_shift": "The film's is the crystal's, plus the mean change in each middle cation's offset from the centre of the 8 anions that are its nearest in the unstrained crystal.", "that_shift_in_the_middle_along_the_crystal's_as_percent_of_it": 63}, "levels_eV": {"the_top's_vacuum_over_the_bottom's": {"r²SCAN+rVV10": 2.99, "r²SCAN": 2.99, "PBEsol": 2.69, "LDA": 2.7}, "about_the_edges": "Against the vacuum beside each face. The film's own edges are its last filled and first empty levels, wherever in the film they lie. The crystal's edges are those of the bulk, placed by the mean potential at the middle layers' cations, so they leave out surface states and confinement.", "the_film's_own_edges": {"r²SCAN+rVV10": {"top": {"ionisation_energy": 6.39, "electron_affinity": 4.79}, "bottom": {"ionisation_energy": 3.39, "electron_affinity": 1.8}, "gap": 1.59}, "one-shot HSE06": {"top": {"ionisation_energy": 7.14, "electron_affinity": 4.36}, "bottom": {"ionisation_energy": 4.14, "electron_affinity": 1.37}, "gap": 2.77}}, "the_crystal's_edges": {"r²SCAN+rVV10": {"top": {"ionisation_energy": 7.99, "electron_affinity": 3.41}, "bottom": {"ionisation_energy": 5.0, "electron_affinity": 0.42}, "gap": 4.58}, "one-shot HSE06": {"top": {"ionisation_energy": 8.74, "electron_affinity": 2.95}, "bottom": {"ionisation_energy": 5.75, "electron_affinity": -0.05}, "gap": 5.79}}}, "r²SCAN+rVV10_structure": {"about": "Coordinations are Hoppe's effective ones, with their weighted bond lengths. An anion's charge is Bader's, with its hydrogens'. A face's anions are those down to 1.2 Å under its outer layer of cations.", "space_group_within_0.05_A": "P1", "its_cut_leaves_two_like_faces": false, "the_crystal": {"coordination": 6.8, "bond_A": 2.139, "bader_charge_e": 2.67, "anions": ["4 O on 3 cations at 2.11 Å, -1.33 e", "4 O on 4 cations at 2.18 Å, -1.34 e"]}, "layers_of_cations_from_the_top": {"coordination": [5.2, 6.3, 6.6, 6.4, 6.5, 6.5, 6.4, 6.5, 6.5, 6.6, 6.3, 4.5], "bond_A": [2.082, 2.132, 2.126, 2.125, 2.125, 2.128, 2.123, 2.127, 2.13, 2.13, 2.122, 2.039], "bader_charge_e": [2.61, 2.65, 2.67, 2.67, 2.67, 2.67, 2.67, 2.67, 2.67, 2.67, 2.64, 2.57]}, "spacings_between_them_A": [1.506, 1.957, 1.716, 1.836, 1.791, 1.783, 1.81, 1.8, 1.812, 1.728, 1.764], "their_changes_from_the_crystal's_percent": [-16.1, 10.1, -4.4, 3.3, -0.2, 0.4, 0.9, 1.3, 1.0, -2.8, -1.7], "each_face's_anions_and_any_foreign_ones_inside": {"top": ["2 O on 2 cations at 2.00 Å, -1.25 e", "3 O on 3 cations at 2.12 Å, -1.31 e"], "bottom": ["2 O on 2 cations at 2.00 Å, -1.26 e", "2 O on 3 cations at 2.16 Å, -1.34 e"]}, "cell_A": [[5.248, 0.0, 0.0], [0.018, 7.142, 0.0], [0.0, 0.0, 35.1]], "fractional_positions": {"O": "0.0647 0.7380 0.8000; 0.2008 0.2507 0.7854; 0.6060 0.6190 0.7810; 0.7324 0.2029 0.7795; 0.3320 0.9650 0.7449; 0.2341 0.5075 0.7330; 0.8360 0.8991 0.7326; 0.7487 0.4574 0.7239; 0.1214 0.2204 0.6935; 0.6107 0.1501 0.6833; 0.2041 0.7519 0.6808; 0.7041 0.7114 0.6752; 0.3263 0.4685 0.6412; 0.8326 0.4034 0.6312; 0.2481 0.0045 0.6291; 0.7510 0.9673 0.6243; 0.1130 0.7227 0.5908; 0.6087 0.6568 0.5794; 0.1968 0.2525 0.5779; 0.6950 0.2144 0.5740; 0.3208 0.9691 0.5383; 0.8277 0.9100 0.5291; 0.2493 0.5062 0.5268; 0.7523 0.4675 0.5220; 0.1162 0.2249 0.4882; 0.6134 0.1603 0.4772; 0.2014 0.7545 0.4757; 0.7001 0.7165 0.4714; 0.3323 0.4706 0.4380; 0.8382 0.4126 0.4256; 0.2589 0.0084 0.4243; 0.7549 0.9700 0.4202; 0.1105 0.7255 0.3878; 0.6016 0.6520 0.3738; 0.2074 0.2600 0.3736; 0.7028 0.2199 0.3684; 0.2998 0.9700 0.3296; 0.8235 0.9053 0.3288; 0.2366 0.5258 0.3224; 0.7367 0.4708 0.3134; 0.1108 0.2408 0.2892; 0.6016 0.1283 0.2757; 0.7461 0.7380 0.2668; 0.2460 0.7473 0.2654; 0.3113 0.4295 0.2286; 0.9433 0.0743 0.2242; 0.7855 0.4564 0.2203; 0.4830 0.9319 0.2000", "Hf": "0.0182 0.9922 0.7786; 0.5125 0.7189 0.7308; 0.0100 0.4942 0.6808; 0.5073 0.2269 0.6300; 0.0033 0.9980 0.5795; 0.5046 0.7295 0.5256; 0.0049 0.4986 0.4770; 0.5131 0.2345 0.4235; 0.0083 0.0030 0.3768; 0.5150 0.7361 0.3196; 0.0212 0.4966 0.2678; 0.6000 0.1828 0.2218", "Zr": "0.9490 0.4886 0.7777; 0.4596 0.2468 0.7397; 0.9486 0.9836 0.6782; 0.4487 0.7457 0.6312; 0.9448 0.4808 0.5770; 0.4475 0.2469 0.5289; 0.9485 0.9830 0.4759; 0.4496 0.7454 0.4263; 0.9438 0.4888 0.3705; 0.4438 0.2625 0.3244; 0.9980 0.9819 0.2778; 0.5142 0.6780 0.2233"}}, "notes_on_the_results": {"doubts": ["By formal charges, the crystal's polarisation and any moved ions leave over 11 μC/cm² on each face. So its energy and stress include those of the field and the changed polarisation throughout it, and aren't its faces' own.", "Any faces with which it leaves its phase are passed over, so its faces needn't be those that it has at other thicknesses.", "No barrier towards the lower film was calculated, so this one may only rest on a shoulder on the way there."]}, "run_times": ["a crystal's r²SCAN+rVV10 relaxation in VASP, with steps from PET-MAD, 5 runs (12 to 24 atoms): 246 to 776 s each on 16 vCPUs (AMD EPYC, Intel Xeon).", "a search of the faces with the learned potential PET-MAD, 2 runs (72 atoms): 675 to 851 s each on 16 vCPUs (AMD EPYC, Intel Xeon).", "a film's r²SCAN+rVV10 relaxation in VASP, with steps from PET-MAD, 18 runs (72 atoms): 646 to 8,376 s each on 16 vCPUs (AMD EPYC, Intel Xeon).", "relaxations with the learned potential PET-MAD (72 atoms): 209 s on 8 vCPUs (AMD EPYC).", "a film's single points in VASP, in r²SCAN+rVV10, r²SCAN, PBEsol and the LDA, with Bader's charges by critic2 (72 atoms): 1,973 s on 16 vCPUs (Intel Xeon).", "a film's one-shot HSE06 single point in VASP, after one in r²SCAN+rVV10 (72 atoms): 2,198 s on 16 vCPUs (AMD EPYC).", "a crystal's single points in VASP, in r²SCAN+rVV10, r²SCAN, PBEsol and the LDA, with Bader's charges by critic2 (12 atoms): 135 s on 8 vCPUs (AMD EPYC).", "a crystal's one-shot HSE06 single point in VASP, after one in r²SCAN+rVV10, 3 runs (12 atoms): 174 to 210 s each on 8 vCPUs (AMD EPYC).", "a crystal's single points in VASP, in r²SCAN+rVV10, r²SCAN, PBEsol and the LDA, with Bader's charges by critic2, 2 runs (12 atoms): 169 to 322 s each on 16 vCPUs (AMD EPYC)."]}